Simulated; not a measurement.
{"formula": "Tl3MnO6", "space_group": "R-3", "property": "electric field gradients and quadrupole couplings", "method": {"name": "r²SCAN", "program": "dft", "known_error": "In our tests on 74 crystals, none a known magnet or with a U, 83 quadrupole couplings lay typically 10% from the measured ones, but small ones can be far off, and in four salts with nearly degenerate d orbitals Fe's Mössbauer splittings were mostly 1.6 to 3 times too large."}, "notes": ["The gradients are for atoms at rest. Vzz is the tensor's principal value of largest size. A coupling is the size of eQVzz/h, for the isotope's tabulated quadrupole moment Q (Stone, IAEA, INDC(NDS)-0833, 2021). A site's number counts its element's sites in the structure's order.", "Spin–orbit coupling is left out, which can move the gradients at and beside Tl. In our tests it moved some heavy elements' by next to nothing, and Bi's in Bi₂Se₃ by over half.", "We haven't compared a gradient at Tl with measurement, so the known error doesn't cover it.", "The gradients are those of the magnetic state, whose order, uneven filling of the orbitals or slight distortion can give a site a gradient or an asymmetry that the structure's symmetry forbids. Where it makes a site's atoms differ, the largest is given. An NQR line leaves out the hyperfine field of that order, which would split it.", "The remaining notes are on the crystal's structure and ground state.", "Without a U, r²SCAN can turn an insulating oxide or halide with moments into a metal.", "r²SCAN can give a metal moments that are too large, or that the real one lacks, and can choose the wrong order."], "caution": "Some of these results are doubtful; see the notes after them.", "structure": {"cell": {"a": 9.23, "c": 11.075}, "sites": [["Tl", "18f", 0.0403, 0.2643, 0.2098], ["Mn", "3a", 0, 0, 0], ["Mn", "3b", 0, 0, 0.5], ["O", "18f", 0.0248, 0.1836, 0.8888], ["O", "18f", 0.0327, 0.1897, 0.4068]], "relaxed_in": "r²SCAN", "starting_structure": "a calculated one from the Alexandria database"}, "values": {"sites": {"Tl": {"Vzz_1e21_V_per_m2": -14.9, "asymmetry": 0.85}, "Mn1": {"Vzz_1e21_V_per_m2": -0.59, "asymmetry": 0.0, "Vzz_axis": "along c", "isotope": "55Mn", "quadrupole_coupling_size_MHz": 4.67, "highest_NQR_line_MHz": 1.4}, "Mn2": {"Vzz_1e21_V_per_m2": -0.15, "asymmetry": 0.0, "Vzz_axis": "along c", "isotope": "55Mn", "quadrupole_coupling_size_MHz": 1.17, "highest_NQR_line_MHz": 0.351}, "O1": {"Vzz_1e21_V_per_m2": -4.32, "asymmetry": 0.88, "isotope": "17O", "quadrupole_coupling_size_MHz": 2.67, "highest_NQR_line_MHz": 0.722}, "O2": {"Vzz_1e21_V_per_m2": 4.72, "asymmetry": 0.54, "isotope": "17O", "quadrupole_coupling_size_MHz": 2.92, "highest_NQR_line_MHz": 0.833}}}, "ground_state": {"method": "r²SCAN", "program": "dft", "energy_above_hull_meV_per_atom": 67, "magnetic_order": "ferrimagnetic"}, "notes_on_the_results": {"notes": ["By Löwdin's projections, Mn1's d orbitals hold 5.05 electrons, and dxy + dx²−y² − (dxz + dyz)/2 − dz² is −0.01, with z along the axis of Vzz; Mn2's d orbitals hold 4.99 electrons, and dxy + dx²−y² − (dxz + dyz)/2 − dz² is −0.05, with z along the axis of Vzz. These counts move charge from anions to cations, so they compare only between sites with like neighbours, and to about 0.03 electron. A positive imbalance makes Vzz more positive, but uneven p orbitals, which aren't counted, often outweigh it.", "At Tl, O1 and O2, a coarser mesh of k-points may change the gradient by up to a quarter, or by 0.04 × 10²¹ V/m² where it is small.", "Where the asymmetry is near 1, Vzz's sign and axis say little."]}, "run_times": {"this_property": ["r²SCAN single point with electric field gradients, 2 runs (20 atoms, spin-polarised): 51 s (432 k-points) and 68 s (686 k-points) on 16 vCPUs (Intel Xeon).", "r²SCAN single point (20 atoms, 432 k-points, spin-polarised): 27 s on 16 vCPUs (AMD EPYC).", "Together these used 39 vCPU-minutes."]}}